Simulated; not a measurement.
{"formula": "Rb2Li3F5", "space_group": "Ibam", "property": "effective masses", "method": {"name": "r²SCAN without spin–orbit coupling or phonons, as the bare bands' conductivity masses, averaged over each edge's carriers at 300 K", "program": "The DFT code and BoltzTraP2 26.3.1", "known_error": "We have no test on bands as narrow as its holes', whose masses depend strongly on the functional, and whose real carriers often hop as small polarons, while in our tests the electrons' masses of 12 semiconductors were 8% off HSE06's."}, "notes": ["A carrier's mass is the harmonic mean over directions.", "The distance to the next band is the least at one k-point, among the states within 0.1 eV of the edge.", "The remaining notes are on the crystal's structure and ground state.", "The gap of a halide in r²SCAN is typically 25 to 35% too narrow, by our tests."], "values": {"electron_mass_mₑ": 0.71, "electron_masses_by_direction_mₑ": {"along a": 0.62, "along c": 0.7, "along b": 0.85}, "electron_density_of_states_mass_mₑ": 0.7, "effective_density_of_conduction_states_at_300_K_per_cm3": 1.5e+19, "conduction_bottom_at": "Γ", "distance_to_the_next_conduction_band_eV": 1.24, "hole_mass_mₑ": 3.6, "hole_masses_by_direction_mₑ": {"along c": 1.3, "along b": 20, "along a": 49}, "hole_density_of_states_mass_mₑ": 6.8, "effective_density_of_valence_states_at_300_K_per_cm3": 4.4e+20, "valence_top_at": "Γ", "distance_to_the_next_valence_band_eV": 0.0}, "structure": {"cell": {"a": 7.915, "b": 15.273, "c": 5.505}, "sites": [["Rb", "8j", 0.1726, 0.3229, 0], ["Li", "4a", 0, 0, 0.25], ["Li", "8j", 0.1537, 0.5399, 0], ["F", "4b", 0.5, 0, 0.25], ["F", "8j", 0.1557, 0.9709, 0], ["F", "8j", 0.1712, 0.6604, 0]], "relaxed_in": "r²SCAN", "starting_structure": "a calculated one from the Alexandria database"}, "ground_state": {"method": "r²SCAN", "program": "dft", "energy_above_hull_meV_per_atom": 64, "magnetic_order": "none"}, "run_times": {"this_property": ["r²SCAN single point with band energies, 5 runs (20 atoms, 32 k-points): from 6 s (bands at 34 k-points) to 33 s (bands at 320 k-points) on 16 vCPUs (Intel Xeon), summing to 1.7 min.", "BoltzTraP2, band interpolation and Boltzmann transport (20 atoms, 15 bands, 386 irreducible k-points): 7 s on 4 vCPUs (AMD EPYC).", "Together these used 28 vCPU-minutes."]}}